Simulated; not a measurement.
{"formula": "Hf2NiPt5", "space_group": "Pbam", "property": "Bader charges", "method": {"name": "r²SCAN, with Bader's analysis of the density", "program": "our DFT code", "known_error": "In our tests on over 100 crystals, our DFT code's and VASP's mean charges of an element differed by 0.01 e in the median, and by about 0.3 e at most, in perchlorates, where our DFT code's match a calculation with all the electrons."}, "notes": ["Sites are numbered by element in the order of the structure's list, and are given only where an element's atoms differ by 0.05 e or more.", "A Bader charge is not an oxidation state: in a salt it's usually smaller, and in an alloy it also counts how the atoms share the space.", "Our own script averages the atoms' charges, and gives any maximum of the density on a bond between two like atoms of a non-metal or metalloid to those atoms.", "Electrons between the atoms, as in an electride, count as an atom's unless the density has a maximum there.", "The values leave out spin–orbit coupling."], "structure": {"cell": {"a": 5.606, "b": 11.207, "c": 3.965}, "sites": [["Hf", "4g", 0.2478, 0.1227, 0], ["Ni", "2b", 0, 0, 0.5], ["Pt", "2d", 0, 0.5, 0.5], ["Pt", "4g", 0.2415, 0.8793, 0], ["Pt", "4h", 0.0048, 0.2473, 0.5]], "relaxed_in": "r²SCAN", "starting_structure": "a calculated one from the Alexandria database"}, "values": {"mean_charges_e": {"Hf": 1.96, "Ni": -0.04, "Pt": -0.78}, "charges_of_unlike_sites_e": {"Pt1": -0.79, "Pt2": -0.8, "Pt3": -0.74}, "mean_basin_volumes_Å3": {"Hf": 11.4, "Ni": 11.8, "Pt": 18.0}}, "ground_state": {"method": "r²SCAN", "program": "our DFT code", "energy_above_hull_meV_per_atom": 3, "magnetic_order": "none"}, "run_times": {"this_property": ["Our DFT code, r²SCAN single point with Bader charges (16 atoms, 378 k-points): 20 s on 16 vCPUs (AMD EPYC)."]}}